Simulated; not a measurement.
{"formula": "KPdBrF2", "space_group": "Cmcm", "property": "optical response and colour of a metal", "method": {"name": "r²SCAN", "program": "dft", "known_error": "In our tests on 21 metals, its reflectance near 633 nm missed the measured one by 4 percentage points in the median, but by 19 to 28 in copper, TiN and AuAl₂, and in an earlier test by 38 in VN."}, "notes": ["The spectrum is that of independent particles, without local fields or spin–orbit coupling. The free electrons' damping isn't calculated, but taken as 0.1 eV. The transitions between bands are smeared by 0.1 eV, and their lifetimes, which would smooth peaks and dips, are left out.", "The lowest plasmon is taken as the first energy at which ε₁ rises through zero with an ε₂ under 2, or under 5 if that zero is sharp. The strongest peak of energy loss can lie far higher."], "caution": "The crystal's structure or ground state is in some doubt; see the notes after the results.", "values": {"unscreened_plasma_energy_of_free_electrons_eV": 3.87, "least_unscreened_plasma_energy_over_polarisations_eV": 0.13, "polarisation_of_plasmon_and_onset": "along a", "lowest_plasmon_eV": 3.55, "interband_onset_eV": 0.7, "width_of_clear_window_above_plasmon_eV": 2.1, "reflectance_percent": {"450 nm": 47, "550 nm": 56, "633 nm": 55, "650 nm": 56}, "permittivity_at_633_nm": {"ε1": -3.3, "ε2": 1.9}, "interband_ε2": {"0.5 eV": 0.03, "0.75 eV": 2.3, "1 eV": 13, "1.25 eV": 6.7, "1.5 eV": 5.7, "2 eV": 1.6, "3 eV": 0.6, "5 eV": 1.7}, "plasmonic_quality_−ε1/ε2_at_633_nm": 1.7, "colour_CIELAB": {"L*": 79, "a*": -4, "b*": 9, "C*": 10}, "sunlight_absorbed_by_an_opaque_piece_percent": 48, "daylight_through_a_10_nm_film_percent": 74, "width_of_hyperbolic_range_eV": 2.38, "absorption_of_a_small_sphere_in_water_um2_per_um3": {"400 to 700 nm": 58, "700 to 1350 nm": 5.6}, "mean_interband_ε2_from_800_to_2500_nm": 6.0}, "structure": {"cell": {"a": 3.843, "b": 13.061, "c": 7.468}, "sites": [["K", "4c", 0, 0.2684, 0.25], ["Pd", "4a", 0, 0, 0], ["Br", "4c", 0, 0.5226, 0.25], ["F", "8f", 0, 0.1507, 0.5397]], "relaxed_in": "r²SCAN", "starting_structure": "a calculated one from the Alexandria database"}, "ground_state": {"method": "r²SCAN", "program": "dft", "energy_above_hull_meV_per_atom": 40, "magnetic_order": "none"}, "notes_on_the_results": {"notes": ["A reflectance is a flat surface's at normal incidence, and the colour is that of its mirror reflection in daylight. They and ε are means over polarisations. The film is free-standing, and the sunlight is AM1.5G. The sphere is far smaller than the wavelength, and a value for a range is a mean over photon energy.", "The crystal is so anisotropic that the film is calculated from the whole tensor of ε, and not from its mean. The film's value is the daylight that passes through flat grains which are much wider than the wavelength, averaged over all their orientations, for unpolarised light that falls face on. A single crystal 10 nm thick would pass 51 to 87%, depending on its orientation. A film whose grains are far smaller than its thickness would pass 71%, by Bruggeman's effective medium. We haven't tested either model of the grains against a measured film, and grains of a size between them can give a value outside both.", "The free electrons' plasma energy is 3.87 eV (4.8 along a, 0.1 along b and 4.7 along c). The plasmon is given for light polarised along a, where the crystal conducts best. With the transitions between bands, the lowest plasmon lies at 3.55 eV, where that polarisation's ε₁ rises through zero and ε₂, with the free electrons' part, is 0.25. By axis, the lowest plasmons are: 3.55 eV along a, 6.07 eV along b and 3.44 eV along c.", "Up to 8 eV, the mean ε₂ of the transitions between bands has local peaks of 13 at 1.0 eV, 3.3 at 5.5 eV and 1.2 at 7.0 eV. For light polarised along a, the ε₂ of the transitions between bands first reaches 1 at 0.70 eV. It stays under 1 from the plasmon up to 5.65 eV, which is a clear window of 2.10 eV.", "At 633 nm, by axis, ε is −7.0 + 2.8i along a, 3.7 + 0.22i along b and −6.6 + 2.6i along c. Depending on the polarisation, it reflects 78% along a, 10% along b and 78% along c, a contrast of 68 points.", "Between 0.5 and 5 eV, a small sphere of it in water absorbs with its most prominent peak at 2.40 eV, where its cross-section for each volume is 155 μm² per μm³ and ε is −3.3 + 0.97i for the polarisation that absorbs most. The sphere's plasmon needs ε₁ near −3.5 and a small ε₂.", "From 1.07 eV to 3.45 eV the crystal is hyperbolic: ε₁ is negative for one polarisation and positive for another, and in both larger in size than ε₂. The loss matters least at 2.40 eV, where ε is −3.5 + 1.2i along a, 3.6 + 0.21i along b and −3.3 + 0.97i along c. Its lower end is set by the negative ε₁, and just beyond it ε is −16 + 17i along c. Its upper end is set by the negative ε₁, and just beyond it ε is −0.23 + 0.24i along a. The next widest such range is from 0.30 to 0.82 eV.", "The remaining notes are on the crystal's structure and ground state.", "In our runs, under 1% of the halogen-rich crystals that began from a measured structure were metals without moments. So the real crystal may distort, split its valences or take moments, and have a gap, though HSE06 seldom opened one in such a metal's own structure."]}, "run_times": {"this_property": ["r²SCAN single point with independent-particle optics (10 atoms, 400 k-points, 114 bands, k·p interpolation between the k-points): 2.9 min on 4 vCPUs (Intel Xeon)."]}}